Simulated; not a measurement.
{"formula": "C12H8N4NiO2", "space_group": "P2_1/c", "property": "Bader charges", "method": {"name": "r²SCAN+rVV10, with Bader's analysis of the density", "program": "our DFT code", "known_error": "In our tests on over 100 crystals, our DFT code's and VASP's mean charges of an element differed by 0.01 e in the median, and by about 0.3 e at most, in perchlorates, where our DFT code's match a calculation with all the electrons."}, "notes": ["Sites are numbered by element in the order of the structure's list, and are given only where an element's atoms differ by 0.05 e or more.", "A Bader charge is not an oxidation state: in a salt it's usually smaller, and in an alloy it also counts how the atoms share the space.", "Our own script averages the atoms' charges, and gives any maximum of the density on a bond between two like atoms of a non-metal or metalloid to those atoms.", "The remaining notes are on the crystal's structure and ground state.", "Without a U, the gap in r²SCAN+rVV10 of a compound with moments on an open d shell can be several times too narrow.", "r²SCAN+rVV10 can choose the wrong magnetic order, or give one to a crystal that really has none."], "values": {"mean_charges_e": {"Ni": 1.27, "C": 0.41, "O": -1.22, "N": -1.1, "H": 0.08}, "charges_of_unlike_sites_e": {"C1": 0.53, "C2": -0.01, "C3": 0.53, "C4": 0.0, "C5": -0.01, "C6": 1.45, "N1": -1.3, "N2": -0.9, "H1": 0.11, "H2": 0.07, "H3": 0.07, "H4": 0.05}, "mean_basin_volumes_Å3": {"Ni": 9.3, "C": 9.8, "O": 14.5, "N": 12.6, "H": 6.5}}, "structure": {"cell": {"a": 4.826, "b": 10.552, "c": 10.779, "beta": 92.43}, "sites": [["Ni", "2a", 0, 0, 0], ["C", "4e", 0.0908, 0.2427, 0.145], ["C", "4e", 0.2234, 0.1724, 0.7254], ["C", "4e", 0.2455, 0.0735, 0.2618], ["C", "4e", 0.3777, 0.2179, 0.8277], ["C", "4e", 0.3896, 0.1516, 0.3451], ["C", "4e", 0.4593, 0.6307, 0.5897], ["O", "4e", 0.1979, 0.6501, 0.5806], ["N", "4e", 0.1001, 0.117, 0.1619], ["N", "4e", 0.4093, 0.0375, 0.9632], ["H", "4e", 0.0245, 0.7259, 0.9378], ["H", "4e", 0.2095, 0.0714, 0.7086], ["H", "4e", 0.2483, 0.5285, 0.7734], ["H", "4e", 0.5103, 0.1115, 0.4227]], "relaxed_in": "r²SCAN+rVV10", "starting_structure": "a measured one from the Crystallography Open Database"}, "ground_state": {"method": "r²SCAN+rVV10", "program": "our DFT code", "energy_above_hull_meV_per_atom": 233, "magnetic_order": "antiferromagnetic"}, "notes_on_the_results": {"notes": ["The basins leave out 6% of the cell, where the density is under 0.001 electrons per bohr³."]}, "run_times": {"this_property": ["Our DFT code, r²SCAN+rVV10 single point with Bader charges (108 atoms, 36 k-points, spin-polarised): 2.3 min on 16 vCPUs (AMD EPYC)."]}}